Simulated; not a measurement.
{"formula": "Bi2S6O21", "space_group": "P-1", "property": "point defect", "of": {"defect": "interstitial Li"}, "method": {"name": "HSE06 supercell at one k-point, with the atoms held where r²SCAN+rVV10 left them after a search in PBEsol, and corrected for its size", "program": "VASP 6.6.1, with our DFT code for the band gap and the permittivities, and pydefect 0.10.1 for the correction"}, "notes": ["Charges from +1 to −3 were calculated, in a supercell of 116 atoms whose images lie 11.7 Å apart. There, at one mean-value k-point, away from Γ, VASP relaxed eleven defect structures with PBEsol, and then, with r²SCAN+rVV10, the best at each charge that the defect held. A relaxation stops, often at its first step in the second functional, once it is predicted to gain under 4 meV more in the first or 8 meV in the second, and that gain is counted. One that runs out of steps may have up to 50 meV left. The size correction (after Kumagai and Oba) uses a static permittivity of 10.0 to 16.1 by axis.", "Only its likeliest places were calculated, so a lower one may have been missed. Only the nearest neighbours are listed, so longer bonds may be left out.", "In such a compound of Bi, HSE06's gap may be too wide as well as too narrow, and the levels' depths err with it.", "The remaining notes are on the crystal's structure and ground state.", "A crystal with this formula and space group has been made, but this one began from another, predicted structure, and needn't have the same arrangement of atoms.", "Without spin–orbit coupling, a wide gap in r²SCAN+rVV10 of an oxide of Bi is typically within about 10% of the measured edge of absorption.", "With spin–orbit coupling a gap in r²SCAN+rVV10 is usually too narrow, so it needn't be nearer the real one than the gap without."], "caution": "Some of these results are doubtful; see the notes after them.", "values": {"host_band_gap_eV": 6.02, "stable_charges": null, "transition_levels": null}, "structure": {"cell": {"a": 6.54, "b": 10.185, "c": 11.474, "alpha": 91.13, "beta": 97.35, "gamma": 94.39}, "sites": [["Bi", "2i", 0.0906, 0.0944, 0.2668], ["Bi", "2i", 0.3416, 0.4136, 0.7239], ["S", "2i", 0.0838, 0.8098, 0.4493], ["S", "2i", 0.1296, 0.446, 0.2349], ["S", "2i", 0.1658, 0.1698, 0.9296], ["S", "2i", 0.2218, 0.6736, 0.9089], ["S", "2i", 0.4247, 0.0672, 0.7746], ["S", "2i", 0.4673, 0.702, 0.5419], ["O", "2i", 0.0169, 0.5118, 0.6894], ["O", "2i", -0.0118, 0.0975, 0.8615], ["O", "2i", 0.0052, 0.4216, 0.1068], ["O", "2i", 0.029, 0.7978, 0.5672], ["O", "2i", 0.0706, 0.2474, 0.6423], ["O", "2i", 0.166, 0.9414, 0.4234], ["O", "2i", 0.1878, 0.7776, 0.8245], ["O", "2i", 0.1698, 0.165, 0.0545], ["O", "2i", 0.2127, 0.3225, 0.2698], ["O", "2i", 0.2107, 0.302, 0.8885], ["O", "2i", 0.2477, 0.7121, 0.0296], ["O", "2i", 0.2681, 0.7153, 0.4406], ["O", "2i", 0.2396, 0.0076, 0.7032], ["O", "2i", 0.2905, 0.5474, 0.2191], ["O", "2i", 0.3686, 0.5831, 0.8756], ["O", "2i", 0.381, 0.6272, 0.6325], ["O", "2i", 0.4115, 0.0191, 0.2044], ["O", "2i", 0.364, 0.0869, 0.9072], ["O", "2i", 0.4058, 0.3741, 0.5253], ["O", "2i", 0.4472, 0.1668, 0.4233], ["O", "2i", 0.5107, 0.803, 0.2637]], "relaxed_in": "r²SCAN+rVV10", "starting_structure": "a calculated one from the Alexandria database"}, "ground_state": {"method": "r²SCAN+rVV10", "program": "our DFT code", "energy_above_hull_meV_per_atom": 0, "magnetic_order": "none"}, "notes_on_the_results": {"notes": ["VASP then ran HSE06 on five of the defect's structures and on the perfect cell, with the atoms held. Those are the states that were stable in r²SCAN or might become so, and the hybrid hasn't tested any other charge. The valence-band top is the perfect cell's highest level, moved by r²SCAN's step from its k-point to the true top, and the gap of 6.0 eV is HSE06's by our DFT code. These values leave out spin–orbit coupling, which narrows the ground state's gap by 1.12 eV.", "The study in r²SCAN has these doubts. The closed shell at a charge of −1 came out unstable beside a stable open one, from whose structure it wasn't started. So a lower form or spin of it may have been missed, and its energy and levels aren't settled. A charge more negative than 0 would be unusual for this defect, and isn't counted. Whether a charge more negative than −1 is stable isn't known, since that turns on an energy that this method can't give. The hybrid ran only on its structures, so a level beside a charge of −1 and −2 isn't settled here either.", "As the Fermi level rises through the gap, the defect's charge seems to go from +1 to −2, then −3. (+1/−2) isn't settled, and came out 4.43 eV above the valence-band top and 1.59 eV below the conduction-band bottom. It takes more than one electron at once (negative U), and there the charge 0 lies 0.64 eV higher and −1 lies 0.89 eV higher. (−2/−3) isn't settled, and came out 5.19 eV above the valence-band top and 0.83 eV below the conduction-band bottom.", "Counting from the valence-band top, the study from r²SCAN+rVV10's energies, in the same gap, has (+1/−2) at 4.31 eV; (−2/−3) at 5.20 eV. Not all of that study's levels are settled.", "At a charge of +1, it has 4 O at 1.90 to 2.10 Å. At a charge of −2, with one unpaired electron and 86% of the atoms' spin on one Bi, it has 4 O at 1.92 to 2.07 Å, and one Bi atom has moved 1.4 Å away from it. At a charge of −3, it has 4 O at 1.96 to 2.07 Å, and one Bi atom has moved 1.4 Å away from it.", "At a charge of −3, HSE06 leaves a force of 0.9 eV/Å, net of any in the perfect cell, on an atom, so that state might gain up to some tenths of an eV by relaxing.", "At a charge of −2 or −3 the defect has more electrons than its kind usually holds. The extra electrons may be trapped on the host's atoms beside it, and no run shows whether they would be lower if trapped far away.", "The remaining notes are on the crystal's structure and ground state.", "The crystal's relaxation moved far from the starting structure.", "The crystal's strongest bonds, judged by their lengths, formed layers before its relaxation, and now form a three-dimensional network.", "The ground state's band edges weren't searched for again with spin–orbit coupling, so its gap with that may be too wide."], "on_the_method": {"known_error": "This sort of defect wasn't checked systematically, but donors' levels deeper than 0.1 eV were 0.3 eV from measured ones on average, and anion vacancies' 0.5 eV."}}, "run_times": {"this_property": ["Our DFT code, r²SCAN single point, 2 runs (58 atoms): 14 s (16 k-points) and 39 s (60 k-points) on 16 vCPUs (AMD EPYC).", "Our DFT code, r²SCAN single point with band energies, 2 runs (58 atoms, 16 k-points): 20 s (bands at 14 k-points) and 51 s (bands at 63 k-points) on 16 vCPUs (AMD EPYC).", "Our DFT code, HSE06 single point with band energies (58 atoms, 8 k-points, bands at 1 k-point): 5.6 min on 32 vCPUs (AMD EPYC).", "Our DFT code, r²SCAN single point with band energies (58 atoms, 32 k-points, bands at 4 k-points): 27 s on 16 vCPUs (AMD EPYC).", "Our DFT code, r²SCAN DFPT Γ-point phonons, permittivity and Born charges with their ground state (58 atoms, 16 k-points, further k-points of its own for the field's response): 5.2 min on 16 vCPUs (AMD EPYC).", "pydefect, finite-size charge corrections, 18 runs: 3 to 9 s each on 4 vCPUs (AMD EPYC), summing to 86 s.", "Its runs, timed or not, include those on the perfect crystal, and the semilocal search for the defect's structures."]}}